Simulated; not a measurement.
{"property": "capture of carriers at a defect's level", "host": "4H-SiC", "formula": "SiC", "space_group": "P6_3mc", "defect": "B on a site of Si next to an interstitial C", "symbol": "B_Si–C_i", "level": "(0/-1)", "lies_on": "the hexagonal site of Si", "method": "Every value is calculated by DFT, and not measured, in our plane-wave PAW DFT code. Each is under its method's name: the screened hybrid HSE06; DD-r²SCAN, which is r²SCAN with a share of 1/ε∞ = 0.151 of unscreened exact exchange; the middle-range hybrid HISS; or plain r²SCAN, whose gap is too narrow. The cell has 160 sites, on r²SCAN's lattice, with a shifted 2×2×2 k-mesh and smooth cutoffs centred on 390 eV (HSE06, DD-r²SCAN, HISS and r²SCAN). Each charge's start came from a search of many sites, shapes and spins in r²SCAN and HSE06, on an earlier build. HSE06 relaxed those starts. To find two states that a downhill path joins, one charge's structure is then given the other charge and relaxed. Each method relaxed both states at those spins, and followed each along the line through the minima, with closed shells kept unpolarised. Lower electronic states were searched for at both minima's structures, and not at the other points. The points take a looser SCF tolerance than the default, which moved a test's energy by under 0.2 meV. Where the carrier leaves its orbital on the defect, the difference of the two curves is extended as a straight line. Levels have Kumagai and Oba's correction (Phys. Rev. B 89, 195205), and count from that method's own band edges. The ions beyond the cell are added, as a second vibration that a point charge displaces, to the relaxation energies, Huang–Rhys factors, light, barriers and cross-sections. Cross-sections follow Alkauskas, Yan and Van de Walle (Phys. Rev. B 90, 075202), on each method's anharmonic curves. All take HSE06's electron–phonon coupling with the bands within 26 meV of the edge, uncorrected for the cell's charge, and a point charge's Sommerfeld factor at HSE06's harmonic mean mass. That analysis is by our own code. There is no spin–orbit coupling, dispersion term, vibrational entropy or narrowing of the gap by vibrations.", "lab_check": {"result": "This kind missed most of the marks that were set before it was compared with measurements. Only its levels passed. The figures are HSE06's, mostly for Si, Ge and GaN, and no gate oxide or silicon nitride was checked.", "levels": "Passed in HSE06 and DD-r²SCAN, and missed in the other two. 55 of 57 were found, and missed by 0.13 eV on average (10% of the gap), and by up to 0.67. DD-r²SCAN's missed by 0.13, HISS's by 0.18 and r²SCAN's by 0.28. Differences within a host missed by 0.14 eV, which is 90% of their mean size, though those over 0.2 eV had the right sign in 93% of pairs. The only three in oxides (Ga₂O₃ and ZnO) were all about 0.4 eV too shallow (34 to 71% of their depth). HSE06's gaps of GaN and AlN are 8% too narrow, and the other hybrids' 5 to 16% too wide. Oxides' gaps may be further off.", "relaxation_energies": "Missed. 20 were too large by 0.17 eV on average (53% of the measured mean), as an offset and not a factor, and the other hybrids' were larger still. In GaN about 0.07 eV of that comes from how the measured ones are defined. Changes within a host were good to 28%, and those over 0.1 eV had the right sign in 96% of pairs. Ten phonon energies were 37% too low, largely as they leave out the ions beyond the cell.", "light": "Missed. All 16 energies were too low, by 0.45 eV on average (17%; DD-r²SCAN's missed by 12% and HISS's by 11%) and by up to 1.3 in ZnO, though changes over 0.2 eV within a host all had the right sign. Ten widths in GaN were within 11% on average, but their order was unreliable.", "cross_sections": "Missed badly. 30 of 44 got a value. The 16 that release under three times their relaxation energy were off by a median factor of 10, and by up to 10⁵. The other 14 were off by a median factor of about 6,000, and by up to 10¹⁰ or more, nearly all too low, as were all 7 at attractive centres.", "barriers": "Missed. The cross-sections' own had a value for only 11, which missed by 0.02 eV on average, or as much as their size. Of the 16 classical barriers on the curves, 8 were under 0.1 eV, and the rest were 0.12 to 2.3 eV. So a high barrier or a small cross-section here doesn't show that the real capture is slow."}, "known_error": "A random sample, of 69 levels of 25 defects, was repeated in HSE06 in a cell about twice as large, at one k-point. In gaps over 2 eV the levels moved by 0.3% of the gap on average, the relaxation energies by 1.5% of their mean and the barriers by 5% of theirs. In narrower gaps those were 1.3%, 7% and 27%, the last mostly in a few cases. Cross-sections typically moved under twofold, but at worst by over 10⁵ (in Ge). By the later, fuller set of those repeats, about one in nine distances between the minima, and one in seven Huang–Rhys factors, moved by 10% or more. Searching 26 crossings in all coordinates changed their barriers by about 20% of their mean, and lowered 5 by over 0.1 eV. In a small cell, VASP's HSE06 repeated 172 sums of the two relaxation energies to 0.3% of their mean in the wider gaps, and to 0.5% in the narrower. In one more it ended in another electronic state, and was 55% higher. A barrier that rests on an extended curve is rough. Searching 61 defects again, with three times the random moves, found a lower state at 7 of their 183 stable charges (4%).", "definitions": "Q is the mass-weighted distance along the straight line from the higher charge's minimum (x = 0) to the lower's (x = 1). A charge's relaxation energy is its energy at the other's structure above its own minimum. Its phonon energy is from the cell's curvature along Q about that minimum, and its Huang–Rhys factor counts the phonons in its relaxation. A barrier on the curves is the least classical energy at which the two states meet, with the carrier at its band's edge. Tunnelling or a crossing off the line can make a real activation energy far lower, and a repulsive centre's field adds to it. Marcus's is (released − λ)²/4λ, for the mean relaxation energy λ, where the two are within twofold. A capture is inverted if it releases more than the final charge's relaxation energy. Light's energies are vertical ones, between the level and that band's edge. They're given where they lie in the gap and both charges keep the carrier on the defect, and don't show that it glows. A width is at half height, for a Gaussian. It takes one vibration along the line for all those in the cell, and so is narrower than they would give wherever soft and stiff ones both take part. A cross-section is for direct capture by many phonons alone, into one final structure, and is the coefficient over √(3kT/m), with the density-of-states mass. It leaves out capture through excited or hydrogen-like states, other vibrations, Auger capture and light, so a real one can be far larger. The carrier is taken to be in its band, though many oxides trap holes by themselves. A host's atom between the sites, with an empty site beside it, has sometimes just swung aside by about 1 Å, with its bonds whole. A small v is a vacancy.", "notes_with_values_in_HSE06_unless_they_name_another_method": ["Some of these results are doubtful; see the notes after them."], "band_gap_eV": {"HSE06": 3.14, "DD-r²SCAN": 3.5, "HISS": 3.68, "r²SCAN": 2.61}, "level_above_valence_band_eV": {"HSE06": 2.83, "DD-r²SCAN": 3.06, "HISS": 3.3, "r²SCAN": 2.47}, "distance_between_the_minima_u½Å": {"HSE06": 2.0, "DD-r²SCAN": 2.03, "HISS": 2.02, "r²SCAN": 1.96}, "longest_move_of_an_atom_Å": {"HSE06": 0.43, "DD-r²SCAN": 0.43, "HISS": 0.43, "r²SCAN": 0.42}, "part_of_each_relaxation_energy_from_ions_beyond_the_cell_eV": 0.09, "states": [{"charge": 0, "net_spin_μB": 1, "structure_in_HSE06": "One B lies 0.71 Å from a 4-fold site of Si, with 3 C at 1.46 to 1.58 Å. One C lies 0.75 Å from a 4-fold site of Si, with 1 B at 1.46 Å and 2 C at 1.52 Å. Those two atoms are 1.46 Å apart.", "relaxation_energy_eV": {"HSE06": 1.1, "DD-r²SCAN": 1.17, "HISS": 1.23, "r²SCAN": 1.05}, "phonon_energy_meV": {"HSE06": 42, "DD-r²SCAN": 44, "HISS": 44, "r²SCAN": 43}, "Huang_Rhys_factor": {"HSE06": 25.0, "DD-r²SCAN": 26.0, "HISS": 27.0, "r²SCAN": 23.0}}, {"charge": -1, "net_spin_μB": 0, "structure_in_HSE06": "One B lies 0.65 Å from a 4-fold site of Si, with 3 C at 1.48 to 1.61 Å. One C lies 0.91 Å from a 4-fold site of Si, with 1 B at 1.48 Å and 2 C at 1.59 Å. Those two atoms are 1.48 Å apart.", "relaxation_energy_eV": {"HSE06": 0.47, "DD-r²SCAN": 0.51, "HISS": 0.56, "r²SCAN": 0.4}, "phonon_energy_meV": {"HSE06": 47, "DD-r²SCAN": 49, "HISS": 51, "r²SCAN": 45}, "Huang_Rhys_factor": {"HSE06": 8.8, "DD-r²SCAN": 9.4, "HISS": 10.0, "r²SCAN": 7.5}}], "electron_capture": {"reaction": "B_Si–C_i(0) + e⁻ → B_Si–C_i(-1)", "centre": "neutral", "energy_released_eV": {"HSE06": 0.31, "DD-r²SCAN": 0.44, "HISS": 0.38, "r²SCAN": 0.14}, "barrier_on_the_curves_eV": {"HSE06": 0.04, "DD-r²SCAN": 0.01, "HISS": 0.04}, "absorbed_light_that_frees_the_carrier_eV": {"HSE06": 1.41, "DD-r²SCAN": 1.61, "HISS": 1.61, "r²SCAN": 1.19}, "doubts_on_the_cross_section": "A value over 1.2e-13 cm² passes what s-wave scattering allows at 300 K, so it only shows that the capture is very fast.", "direct_multiphonon_cross_section_at_300_K_cm²": {"HSE06": 6.2e-14, "DD-r²SCAN": 2.2e-13, "HISS": 4.6e-14, "r²SCAN": 3.6e-15}, "its_range_among_the_hybrids_in_decades": 0.7, "in_HSE06": {"coupling_eV_per_u½Å": 0.12, "coupling_taken_at": "B_Si–C_i(-1)", "Sommerfeld_factor_at_300_K": 1.0, "coefficient_at_300_K_cm³_per_s": 1.2e-06, "cross_section_cm²": {"150 K": 9.4e-14, "450 K": 4.8e-14}, "its_activation_energy_near_300_K_eV": -0.02}}, "hole_capture": {"reaction": "B_Si–C_i(-1) + h⁺ → B_Si–C_i(0)", "centre": "attractive", "energy_released_eV": {"HSE06": 2.83, "DD-r²SCAN": 3.06, "HISS": 3.3, "r²SCAN": 2.47}, "barrier_rests_on_an_extended_curve_in": "HSE06, DD-r²SCAN, HISS and r²SCAN", "barrier_on_the_curves_eV": {"HSE06": "0.7 to 1.1, by where the extension begins", "r²SCAN": "0.5 to 0.8, by where the extension begins"}, "emitted_light_eV": {"HSE06": 1.73, "DD-r²SCAN": 1.89, "HISS": 2.07, "r²SCAN": 1.42}, "its_width_at_0_K_eV": {"HSE06": 0.63, "DD-r²SCAN": 0.65, "HISS": 0.68, "r²SCAN": 0.62}, "doubts_on_the_cross_section": "An attractive centre often captures much faster through its hydrogen-like states.", "direct_multiphonon_cross_section_at_300_K_cm²": {"DD-r²SCAN": 2.8e-21, "HISS": 2.4e-22}, "its_range_among_the_hybrids_in_decades": 1.1, "in_HSE06": {"coupling_eV_per_u½Å": 0.0071, "coupling_taken_at": "B_Si–C_i(0)", "Sommerfeld_factor_at_300_K": 13.0}}, "agreement_between_methods": {"the_level_lies": {"in the gap's upper half": "HSE06, DD-r²SCAN, HISS and r²SCAN"}, "the_lower_barrier_on_the_curves_is": {"the electron's": "DD-r²SCAN and HISS"}, "the_electron's_capture_is": {"not inverted": "HSE06, DD-r²SCAN, HISS and r²SCAN"}, "the_hole's_capture_is": {"inverted": "HSE06, DD-r²SCAN, HISS and r²SCAN"}, "range_of_λ_among_the_hybrids_as_percent_of_its_mean": 13}, "atoms_in_HSE06": {"orbital_that_takes_the_carrier": "By Löwdin's projections at x = 0.5 and one k-point, which can make like atoms differ, it has 50% on C1 (mostly p), and 5% on the half of the atoms that is furthest from the defect.", "bonds_and_near_distances_that_change_most_Å_from_0_to_-1": ["Si1–C1 2.651 → 2.268", "Si3–C7 1.911 → 2.019", "C2–C1 1.517 → 1.595", "C3–C1 1.521 → 1.589", "Si1–C6 1.873 → 1.941", "C3–Si2 1.984 → 1.929"], "columns": "atom | place at x = 0, in Å from the defect's middle | move to x = 1, in Å | moments at x = 0 and 1, in μB | Bader charges likewise", "nearest_atoms": ["C1 | 0.51 0.30 0.43 | -0.15 0.40 -0.01 | 0.44 0.00 | -0.86 -1.12", "B1 | -0.51 -0.30 -0.43 | 0.00 0.11 0.03 | 0.03 0.00 | 1.98 1.98", "C2 | 0.15 0.09 1.89 | -0.04 0.01 -0.01 | 0.04 0.00 | -2.03 -2.15", "C3 | 1.57 0.91 -0.47 | 0.04 -0.03 -0.06 | 0.05 0.00 | -2.04 -2.19", "C4 | -0.15 -1.80 -0.74 | 0.03 0.08 0.05 | 0.03 0.00 | -2.75 -2.76", "C5 | -1.64 0.77 -0.74 | -0.08 -0.02 -0.05 | 0.03 0.00 | -2.75 -2.79", "Si1 | 1.56 2.70 0.03 | -0.06 -0.08 0.01 | 0.04 0.00 | 2.86 2.87", "Si2 | 1.49 0.86 -2.45 | 0.01 0.00 0.00 | 0.01 0.00 | 2.79 2.81", "Si3 | -1.53 2.58 -0.03 | 0.11 -0.10 0.03 | 0.01 0.00 | 2.81 2.76", "C6 | 3.08 3.57 -0.64 | -0.02 -0.01 0.01 | 0.01 0.00 | -2.87 -2.86", "C7 | -3.08 3.52 -0.65 | 0.03 -0.02 0.01 | 0.00 0.00 | -2.84 -2.81"]}, "curves_in_HSE06": {"columns": "x | Q in u½Å | the cell's energy in eV above its own minimum, of B_Si–C_i(0) | of B_Si–C_i(-1). Brackets mark a point that the curve leaves out, as one charge's electrons are changing their state there or before it, and a dash one that wasn't obtained.", "points": ["-1.35 | -2.70 | 2.609 | (2.227)", "-1.05 | -2.09 | 1.426 | 1.395", "-0.75 | -1.51 | 0.659 | 0.882", "-0.42 | -0.83 | 0.170 | 0.560", "0.00 | 0.00 | 0.000 | 0.382", "0.25 | 0.50 | 0.050 | 0.289", "0.50 | 1.00 | 0.210 | 0.172", "0.75 | 1.50 | 0.517 | 0.055", "1.00 | 2.00 | 1.007 | 0.000", "1.42 | 2.85 | (2.210) | 0.245", "1.65 | 3.29 | (2.721) | 0.622", "1.93 | 3.87 | – | 1.418", "2.22 | 4.44 | – | 2.622"]}, "host_crystal": {"primitive_cell_Å": ["3.0779 0.0000 0.0000", "-1.5390 2.6655 0.0000", "0.0000 0.0000 10.0772"], "supercell_matrix": [[0, 4, 0], [2, -1, -1], [-5, -2, 0]], "nearest_image_Å": 12.3, "means_over_directions_in_r²SCAN": {"optical_permittivity": 6.64, "static_permittivity": 10.0, "mean_longitudinal_optical_phonon_meV": 121}, "masses_of_one_band_and_valley_in_HSE06": {"electron": {"density_of_states": 0.35, "harmonic_mean": 0.34}, "hole": {"density_of_states": 1.6, "harmonic_mean": 0.68}}}, "notes_on_the_results": {"notes_with_values_in_HSE06_unless_they_name_another_method": ["This B_Si–C_i(-1) lies 0.14 eV above the lowest that was found at that charge, which lies on the quasi-cubic site of Si. The level between the two charges' lowest states, which needs a change of site, is at 2.69 eV from the valence band's edge."]}, "run_times": ["HSE06 relaxation and search for lower electronic states in our DFT code, 4 runs (161 atoms): 21 to 27 s each on one H100.", "HSE06 in our DFT code: both charges' relaxations, the points of both curves, and the searches for lower electronic states (161 atoms): 154 s on one H100.", "HSE06 relaxation of the perfect supercell, and band edges in the primitive cell, in our DFT code (160 atoms): 12 s on one H200.", "HSE06 electron–phonon couplings with the band edges in our DFT code (161 atoms): 89 s on one H100.", "DD-r²SCAN in our DFT code: both charges' relaxations, the points of both curves, and the searches for lower electronic states (161 atoms): 190 s on one H100.", "DD-r²SCAN relaxation of the perfect supercell, and band edges in the primitive cell, in our DFT code (160 atoms): 15 s on one H100.", "HISS in our DFT code: both charges' relaxations, the points of both curves, and the searches for lower electronic states (161 atoms): 212 s on one H100.", "HISS relaxation of the perfect supercell, and band edges in the primitive cell, in our DFT code (160 atoms): 33 s on one H200.", "r²SCAN in our DFT code: both charges' relaxations, the points of both curves, and the searches for lower electronic states (161 atoms): 1,023 s on 32 vCPUs (AMD EPYC 9755).", "r²SCAN relaxation of the perfect supercell, and band edges in the primitive cell, in our DFT code (160 atoms): 17 s on 32 vCPUs (AMD EPYC)."]}